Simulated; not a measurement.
{"formula": "Ba2GeSb4S10", "space_group": "P4_2/mbc", "property": "surface energy and band edges", "of": {"face": "(0 0 1)", "terminations": ["2 S, with Ba2Ge at 1.35 Å beneath it as cut", "2 S, with Sb4S2 at 1.81 Å beneath it as cut"]}, "method": {"name": "r²SCAN+rVV10 on a slab, with HSE06 for the band edges that are marked so", "program": "dft", "known_error": "In our tests on ten faces, ionisation energies were on average 0.4 eV off in HSE06 and 0.8 in r²SCAN, and up to 1.1 and 1.7 too low (MgO), and seven faces' affinities 0.3 and 0.4 eV off on average, and up to 0.9 and 1.2; the surface energy is untested."}, "notes": ["The cut breaks 9.2 Ba–S (3.35 to 3.39 Å) and 3.1 Sb–S (2.88 Å) bonds per nm², besides 3.1 Sb–S (3.29 Å) contacts, for the two new faces together.", "The slab's two sides differ, so its energy and stress are their means, and any pair of numbers is in the order of the terminations.", "The slab is bare and stoichiometric. A learned potential (PET-OMat) chose its cut and starting positions, from which r²SCAN+rVV10 relaxed it, with its middle held. A reconstruction may have been missed.", "The values leave out spin–orbit coupling.", "The remaining notes are on the crystal's structure and ground state.", "The gap in r²SCAN+rVV10 is typically 20 to 30% too narrow, by our tests."], "values": {"mean_surface_energy_J_per_m2": 0.45, "ionisation_energy_eV": [5.72, 5.8], "electron_affinity_eV": [4.31, 4.39], "ionisation_energy_hse06_eV": [6.01, 6.01], "electron_affinity_hse06_eV": [4.16, 4.16], "mean_tensile_surface_stress_averaged_over_directions_N_per_m": 0.4, "outer_atoms_move_out_from_slab_middle_A": [{"S": -0.07}, {"S": -0.15}]}, "structure": {"cell": {"a": 11.393, "c": 13.569}, "sites": [["Ba", "8g", 0.2334, 0.7334, 0.25], ["Ge", "4b", 0, 0, 0.25], ["Sb", "8h", 0.039, 0.845, 0], ["Sb", "8h", 0.1309, 0.4126, 0], ["S", "8h", 0.2306, 0.7437, 0], ["S", "16i", 0.0192, 0.1531, 0.3492], ["S", "16i", 0.021, 0.3185, 0.1335]], "relaxed_in": "r²SCAN+rVV10", "starting_structure": "a measured one from the Crystallography Open Database", "slab": {"atoms": 136, "thickness_A": 27.1, "surface_cell": {"a": 11.39, "b": 11.39, "gamma": 90.0}}}, "ground_state": {"method": "r²SCAN+rVV10", "program": "dft", "energy_above_hull_meV_per_atom": 0, "magnetic_order": "none"}, "run_times": {"this_property": ["The learned potential PET-OMat, first guess at the structure, which DFT may not use (68 atoms): 10 s on 4 vCPUs (AMD EPYC).", "The learned potential PET-OMat, screening and relaxations of candidate slabs, 4 runs: from 60 s (at most 128 atoms, 1 face) to 8.4 min (at most 200 atoms, 6 faces) on 16 vCPUs (AMD EPYC), summing to 13 min.", "r²SCAN+rVV10 relaxation in a fixed cell, 7 runs (cell with vacuum): from 75 s (68 atoms, 4 k-points, 7 steps) to 4.6 min (204 atoms, 2 k-points, 8 steps) on 16 vCPUs (AMD EPYC), summing to 18 min.", "r²SCAN+rVV10 single point, 14 runs: from 20 s (68 atoms, 2×2×2 k-mesh) to 3.3 min (204 atoms, 4 k-points, cell with vacuum) on 16 vCPUs (AMD EPYC), summing to 18 min.", "r²SCAN+rVV10 single point with band energies, 5 runs: from 17 s (68 atoms, 4 k-points, bands at 1 k-point) to 12 min (204 atoms, 4 k-points, bands at 14 k-points, cell with vacuum) on 16 vCPUs, summing to 31 min.", "HSE06 single point (68 atoms, 2 k-points): 24 s on 32 vCPUs (AMD EPYC).", "HSE06 single point, 3 runs (cell with vacuum): from 6.0 min (68 atoms, 4 k-points) to 9.0 min (136 atoms, 2 k-points) on 16 vCPUs (AMD EPYC), summing to 24 min.", "Together these used 28 vCPU-hours.", "These runs were for 4 cuts of its faces together."]}}